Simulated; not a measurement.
{"formula": "Mg3Nb2O8", "space_group": "C2/m", "property": "elastic stiffness", "method": {"name": "r²SCAN, from the stresses under strains of about 1% with the atoms relaxed, at 0 K", "program": "dft", "known_error": "In our tests of r²SCAN on semiconductors and insulators without moments, the bulk modulus was typically 6% from the measured one (167 crystals), and the shear modulus 4%, mostly too high (57)."}, "notes": ["The constants are the independent ones, in Voigt's notation, with x along a and y in the plane of a and b.", "The first three moduli are a polycrystal's, as Hill's means of Reuss's and Voigt's bounds, and they give the sound speeds and the Debye temperature. The hydrostatic bulk modulus is a single crystal's, in the limit of zero pressure. The minimum conductivity is Cahill's estimate of what vibrations alone would carry in the same solid fully disordered, at high temperature, and isn't the crystal's.", "An elastically stable crystal can still have unstable vibrations.", "The remaining notes are on the crystal's structure and ground state.", "In a wide-gap oxide of Ti, V, Nb, Ta, Mo or W, the gap in r²SCAN is typically 0 to 15% below the measured edge of absorption, by our tests."], "structure": {"cell": {"a": 10.475, "b": 6.077, "c": 5.173, "beta": 111.57}, "sites": [["Mg", "2a", 0, 0, 0], ["Mg", "4h", 0, 0.2569, 0.5], ["Nb", "4i", 0.3113, 0, 0.8488], ["O", "4i", 0.1157, 0, 0.7447], ["O", "4i", 0.3834, 0, 0.2315], ["O", "8j", 0.1182, 0.2521, 0.2545]], "relaxed_in": "r²SCAN", "starting_structure": "a calculated one from the Alexandria database"}, "values": {"bulk_modulus_GPa": 118, "shear_modulus_GPa": 56.9, "young_modulus_GPa": 147, "poisson_ratio": 0.29, "elastically_stable": true, "elastic_constants_GPa": {"C11": 230, "C12": 92.5, "C13": 92.1, "C22": 204, "C23": 55.6, "C33": 169, "C44": 55.0, "C55": 67.6, "C66": 61.2, "C15": 16.6, "C25": -16.0, "C35": -6.5, "C46": -25.8}, "density_g_per_cm3": 4.19, "hydrostatic_bulk_modulus_GPa": 115, "bulk_modulus_bounds_GPa": [115, 120], "shear_modulus_bounds_GPa": [52.8, 61.0], "universal_anisotropy_index": 0.83, "bulk_over_shear_modulus": 2.07, "young_moduli_along_x_y_z_GPa": [150, 158, 128], "linear_compressibilities_along_x_y_z_per_TPa": [1.32, 3.23, 4.17], "longitudinal_sound_speed_km_per_s": 6.79, "transverse_sound_speed_km_per_s": 3.68, "mean_sound_speed_km_per_s": 4.11, "debye_temperature_K": 538, "minimum_lattice_thermal_conductivity_W_per_m_K": 1.5}, "ground_state": {"method": "r²SCAN", "program": "dft", "energy_above_hull_meV_per_atom": 47, "magnetic_order": "none"}, "run_times": {"this_property": ["r²SCAN relaxation in a fixed cell for the elastic constants, 5 runs (13 atoms, 135 k-points): from 6 s to 23 s (both of those: 4 steps) on 16 vCPUs, summing to 57 s.", "r²SCAN relaxation in a fixed cell for the elastic constants, 2 runs (13 atoms, 135 k-points): 23 s (5 steps) and 29 s (3 steps) on 4 vCPUs.", "r²SCAN relaxation in a fixed cell for the elastic constants, 2 runs (13 atoms, 135 k-points, 4 steps): 3 to 4 s each on one H100 GPU.", "Together these used 19 vCPU-minutes and 7 s of an H100."]}}